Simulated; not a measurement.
{"material": "amorphous In₆₂Al₁₆Ga₁₅Sn₇ oxide", "nominal_atomic_percent": {"Al": 6.31, "Ga": 5.92, "In": 24.46, "O": 60.55, "Sn": 2.76}, "how_its_cells_were_made": "The learned potential PET-MAD-S 1.6 cooled 6 melts of about 100 atoms (starting temperature 3200 to 3700 K) at 69 to 82 K/ps, with its pressure corrected to DFT's, to 45% of their starting temperature, and then to 300 K in a few ps. VASP, in r²SCAN+rVV10 without spin, then relaxed each glass's atoms and volume at 0 K. Springs kept the hot anions from pairing. So fast a quench leaves more disorder than a real glass has, and the composition may really crystallise or unmix.", "cells": 6, "density": {"method": "The volume that VASP's r²SCAN+rVV10 gave after the learned potential's quench.", "known_error": "It was 4% from the measured density (root mean square) in 45 oxide glasses and dense films.", "g_per_cm3": 6.15}, "thermal_conductivity": {"method": "Calculated by the harmonic theory of Allen and Feldman, in r²SCAN+rVV10 without spin, by our plane-wave PAW DFT code. That relaxed each cell's atoms again at its volume, to 0.003 eV/Å, and found its force constants by perturbation theory, at 500 eV and Γ. They were interpolated to 4×4×4 wavevectors, with the long-ranged forces of the Born charges. A mode's diffusivity sums its couplings to the others by the heat flux, and we gave that sum's delta function a Gaussian's standard deviation of 1.1 meV, which is four spacings of the lower half of the modes. The modes have Bose–Einstein statistics, and the structure is frozen at every temperature. Anharmonicity, the long free paths of sound waves, any electrons' heat and a film's interfaces are left out.", "known_error": "It usually reads low, and it failed its check on films. For about 55 bulk oxide glasses at room temperature, it gave a median 0.8 of the measured value, and 0.65 to 1.1 for eight in ten. About a quarter of those were measured as diffusivities, which we multiplied by our own heat capacities. For 19 oxide and nitride films the median was 0.8 too, but that range was 0.5 to 1.6, and it predicted the changes between one laboratory's films no better than assuming none. In–Zn and In–Ga–Zn oxides read 0.45 to 0.75, and no oxide of Hf or Zr could be checked. Other temperatures are nearly unchecked, and the cold values can be much lower still, as Si₃N₄'s was at 100 K.", "numerical_tests": "In tests on three to fourteen oxide cells each, other k-points, a higher cutoff or HSE06 moved the value at 300 K by under 2%. Twice the atoms moved Al₂O₃'s by 2%, and SiO₂'s by −1 ± 8%. VASP's force constants, with our own sum, agreed within 3% in two cells.", "cautions": ["Some of these results are doubtful; see the notes after them."], "at_300_k_w_per_m_k": 0.787, "its_standard_error_over_the_cells": 0.009, "by_cell_at_300_k_w_per_m_k": {"1": 0.783, "2": 0.808, "3": 0.745, "4": 0.804, "5": 0.794, "6": 0.785}, "thermal_diffusivity_at_300_k_mm2_per_s": 0.316, "by_temperature_w_per_m_k": {"100 K": 0.429, "150 K": 0.571, "200 K": 0.67, "250 K": 0.739, "300 K": 0.787, "400 K": 0.845, "500 K": 0.877, "600 K": 0.896}, "notes_on_the_results": {"cautions": ["In cell 5, some interpolated modes away from Γ are imaginary, and are left out.", "In cell 5, halving or doubling the Gaussian changes the value at 100 K by 14%."]}}, "minimum_thermal_conductivity": {"method": "Cahill and Pohl's formula, for comparison, with the speeds of sound from Voigt's averages of VASP's r²SCAN+rVV10 elastic constants. For those a learned potential proposed how the ions follow a strain.", "known_error": "For about 75 oxides and nitrides, the value at 300 K was a median 1.0 times the measured one, and 0.7 to 1.6 for eight in ten. Such cells' Young's moduli average about a fifth under the measured ones, so the speeds are probably a tenth low.", "longitudinal_and_transverse_speeds_km_per_s": [5.24, 2.71], "at_300_k_w_per_m_k": 0.97, "at_high_temperature_w_per_m_k": 1.1}, "thermodynamics": {"method": "Our harmonic sums over the same r²SCAN+rVV10 modes of our DFT code, at constant volume.", "known_error": "They weren't checked against measurements. They leave out anharmonicity, expansion, the glass transition and the configurational entropy.", "heat_capacity_j_per_g_k": {"100 K": 0.172, "150 K": 0.255, "200 K": 0.32, "250 K": 0.369, "300 K": 0.405, "400 K": 0.451, "500 K": 0.476, "600 K": 0.492}, "vibrational_entropy_at_300_k_j_per_k_and_mole_of_atoms": 20.3, "zero_point_energy_mev_per_atom": 67.2}, "vibrations": {"method": "Our sums over the same harmonic r²SCAN+rVV10 modes and Allen–Feldman diffusivities of our DFT code, with the cells pooled. A participation ratio is 1 where all atoms share a mode's energy equally.", "known_error": "They weren't checked against measurements. In four cells of various glasses, VASP's wavenumbers agreed within about 5 cm⁻¹ (root mean square). So small a cell describes the lowest band poorly, and overstates a localised mode's participation ratio.", "columns": ["per cent of the modes", "their mean diffusivity in mm²/s", "per cent of the conductivity at 300 K", "their mean participation ratio at Γ", "per cent of the infrared intensity at Γ, by the Born charges of every cell"], "by_wavenumber_per_cm": {"0 to 50": [1.5, 0.983, 6.2, 0.14, 0.2], "50 to 100": [8.1, 0.488, 16.4, 0.24, 1.1], "100 to 150": [11.0, 0.414, 18.4, 0.3, 2.1], "150 to 200": [9.3, 0.372, 13.6, 0.36, 3.7], "200 to 250": [8.2, 0.285, 8.9, 0.38, 5.7], "250 to 300": [7.3, 0.239, 6.3, 0.37, 6.7], "300 to 350": [6.9, 0.233, 5.5, 0.33, 8.8], "350 to 400": [6.6, 0.232, 4.9, 0.31, 9.0], "400 to 450": [6.3, 0.26, 4.9, 0.29, 12.5], "450 to 500": [6.3, 0.251, 4.3, 0.29, 11.8], "500 to 550": [6.1, 0.242, 3.7, 0.26, 9.9], "550 to 600": [5.9, 0.221, 3.0, 0.24, 7.8], "600 to 650": [5.1, 0.184, 1.9, 0.2, 5.3], "650 to 700": [4.1, 0.142, 1.1, 0.14, 4.7], "700 to 750": [3.3, 0.107, 0.6, 0.11, 3.7], "750 to 800": [2.1, 0.075, 0.2, 0.08, 3.1], "800 to 850": [1.1, 0.05, 0.1, 0.04, 2.2], "850 to 900": [0.8, 0.047, 0.0, 0.04, 1.4], "900 to 950": [0.2, 0.035, 0.0, 0.02, 0.3]}}, "dielectric_response": {"method": "Perturbation theory in r²SCAN+rVV10 by our DFT code, on a shifted 2×2×2 mesh, with the ions' part from the harmonic modes at Γ. One soft mode can dominate that part in a cell, so these are medians over every cell.", "known_error": "These weren't themselves checked against measurements. In 356 oxide cells both constants were a median 2% above those of a method in VASP, whose static constant erred by about 25% against measured oxides. That one was 1.6 to 1.8 times too high for five of nine films with much La or Zr, and only 0.4 to 0.6 of the four highest measured constants, those of Nb₂O₅, SrTa₂O₆, LaLuO₃ and a bismuth borate.", "electronic_dielectric_constant": 4.08, "static_dielectric_constant": 14.4, "mean_born_charges_e": {"Al": 2.83, "Ga": 2.93, "In": 3.25, "O": -2.07, "Sn": 3.99}}, "run_times": ["r²SCAN+rVV10 relaxation, perturbation theory with a field and Allen–Feldman sums in our DFT code, 6 runs (99 to 101 atoms): 548 to 628 s each on 16 vCPUs (AMD EPYC)."]}